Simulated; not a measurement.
{"formula": "Co3In2S2", "space_group": "R-3m", "property": "orbital make-up of the electronic states", "method": {"name": "r²SCAN, with Löwdin's projections of the states", "program": "our DFT code", "known_error": "In our tests on 61 crystals, our DFT code and VASP agreed within 0.05 eV on a centre and 1 point on a share nine times in ten, but another choice of orbitals often changes a share by 10 to 60% of itself, and typically moves a centre by 0.1 eV, or by 0.3 for an early metal's d and 0.7 for a metal's p."}, "notes": ["Our DFT code projects the states on free atoms' orbitals, made orthogonal by Löwdin's method, and our own script averages over energy, so counts and shares are approximate.", "A shell's centre is the mean energy of the middle 80% of its filled states, over all its element's atoms, and its marks are the means around their 10% and 90% points. Its count includes its share of the bonds, so a formally empty shell has one too.", "Energies are from the Fermi level, and states are counted down to −12 eV, or −17 for In 5s, In 5p and S 3p. A shell may have gaps between its marks, so its centre is a mean and needn't be a level. Weight in a distant band can pull a mark far out, and the centre too.", "Densities of states are of both spins, and are converged to about 5%, except beside narrow peaks and in dips. Those at the Fermi level are averaged over about 0.1 eV, so beside a steep edge they take in its tail.", "The rest of the states lies in shells that aren't named, such as most elements' outer s, or in no orbital, as between the atoms. Most metals' empty p shells aren't projected on, so their neighbours' counts and shares take in part of that weight.", "These states are calculated without spin–orbit coupling, which would split In 5p.", "The remaining notes are on the crystal's structure and ground state.", "r²SCAN can give a metal moments that are too large, or that the real one lacks, and can choose the wrong order.", "r²SCAN puts the magnetic metals Cr, Fe and Co too low in energy beside many of their compounds, so this crystal's energy above the hull may be too high."], "caution": "Some of these results are doubtful; see the notes after them.", "values": {"filled_shells": {"Co 3d": {"electrons_per_atom": 7.9, "centre_eV": -1.74, "lower_mark_eV": -4.0, "upper_mark_eV": -0.4}, "In 5s": {"electrons_per_atom": 1.3, "centre_eV": -5.33, "lower_mark_eV": -7.5, "upper_mark_eV": -1.9}, "In 5p": {"electrons_per_atom": 1.9, "centre_eV": null, "lower_mark_eV": null, "upper_mark_eV": -0.7}, "S 3p": {"electrons_per_atom": 4.5, "centre_eV": -4.37, "lower_mark_eV": -6.9, "upper_mark_eV": -1.2}}, "states_at_the_fermi_level_per_eV_per_atom": 0.068, "mean_states_per_eV_per_atom_in_ranges_from_the_fermi_level": {"−1.5 to 0 eV": 1.25, "−0.3 to 0 eV": 0.99, "0 to 0.3 eV": 0.04, "0 to 1.5 eV": 0.41}, "shares_at_the_fermi_level_percent": {"Co 3d": 72, "S 3p": 14, "In 5p": 9, "In 5s": 1, "the rest": 3}, "states_at_the_fermi_level_per_eV_per_atom_of_its_element": {"Co 3d": 0.11, "In 5s": 0.003, "In 5p": 0.022, "S 3p": 0.033}}, "structure": {"cell": {"a": 5.302, "c": 13.696}, "sites": [["Co", "9d", 0.5, 0, 0.5], ["In", "3a", 0, 0, 0], ["In", "3b", 0, 0, 0.5], ["S", "6c", 0, 0, 0.2779]], "relaxed_in": "r²SCAN", "starting_structure": "a measured one from the Crystallography Open Database"}, "ground_state": {"method": "r²SCAN", "program": "our DFT code", "energy_above_hull_meV_per_atom": 74, "magnetic_order": "antiferromagnetic"}, "notes_on_the_results": {"notes": ["Part of In 5p lies far down, among the s bands, which pull its lower mark down to −10.1 eV, and can pull its centre too, which comes out at −3.43 eV, so neither is given as a value.", "Averaged over about 0.1 eV, the curve that gives the ranges' means has 0.278 at its own Fermi level, so the figures at the Fermi level depend much on how the states are smeared and sampled.", "Within 1.5 eV of the Fermi level the density of states, per eV and atom and averaged over about 0.1 eV, is highest (1.67) at −0.75 eV. It stays above half of that from −2.63 to −0.12 eV. Within 1.5 eV of the Fermi level it is lowest (0.036) at +0.15 eV.", "The remaining notes are on the crystal's structure and ground state.", "In its magnetic order, a distortion strains the crystal by up to 0.6% and shifts atoms by up to 0.03 Å, which is averaged out in the structure that is given.", "The ground state's bands, in r²SCAN, touch or overlap only slightly, and that functional can close a real gap."]}, "run_times": {"this_property": ["Our DFT code, r²SCAN single point with density of states (14 atoms, 8×8×8 k-mesh, 15×15×15 k-mesh for the density of states, spin-polarised): 2.7 min on 16 vCPUs (AMD EPYC)."]}}